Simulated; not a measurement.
{"formula": "Al2O3", "space_group": "R-3c", "property": "an insulator's onset of absorption, refractive index and limiting solar efficiency", "method": {"name": "an absorption spectrum, starting from the crystal as relaxed in r²SCAN", "program": "dft", "settings": {"gap": "own", "wavelength": 589, "thickness": 500}, "run_in": "r²SCAN", "by_quantity": ["optical gap: r²SCAN with independent particles and r²SCAN's gap, where absorption reaches 1 per μm", "birefringence: r²SCAN with independent particles and r²SCAN's gap, at 589 nm; in size", "birefringence: r²SCAN with independent particles and r²SCAN's gap, at long wavelengths; in size", "electronic permittivity: r²SCAN with independent particles and r²SCAN's gap; a mean over directions", "refractive index: r²SCAN with independent particles and r²SCAN's gap, at 589 nm; a mean over directions", "refractive index: r²SCAN with independent particles and r²SCAN's gap, at long wavelengths; a mean over directions"], "in_general": "Direct transitions are summed as independent particles, usually on r²SCAN's bands, and all are moved by one shift, to the chosen method's least direct gap. Excitons, local fields, phonons and spin–orbit coupling are left out. Abbe numbers are typically a quarter too high, and absorption near the edge is often only half the measured. The DFT code gives the shifted dielectric function and the gap's transitions, from few k-points, since it interpolates by k·p theory. Our own scripts work out the absorption, indices, Kane energy and a film's limiting efficiency under NREL's ASTM G173 spectrum."}, "structure": {"cell": {"a": 4.759, "c": 12.995}, "sites": [["Al", "12c", 0, 0, 0.1481], ["O", "18e", 0.3064, 0, 0.25]], "relaxed_in": "r²SCAN", "starting_structure": "a measured one from the Crystallography Open Database"}, "values": {"photon_energy_at_which_absorption_reaches_1_per_μm_in_eV": 7.17, "height_of_the_onset_of_absorption_above_the_band_gap_in_eV": 0.04, "Kane_energy_of_the_transition_across_the_least_direct_gap_in_eV": 4.58, "spread_of_the_onset_of_absorption_between_polarisations_in_eV": 0.04, "absorption_coefficient_at_589_nm_in_per_μm": 0, "limiting_solar_efficiency_of_a_film_500_nm_thick_in_%": 0, "refractive_index_at_589_nm": 1.76, "refractive_index_at_589_nm_if_that_lies_below_the_direct_gap": 1.76, "long-wave_refractive_index_by_independent_particles": 1.74, "electronic_permittivity_by_independent_particles": 3.04, "birefringence_at_589_nm": 0.011, "birefringence_at_589_nm_if_that_lies_below_the_direct_gap": 0.011, "long-wave_birefringence_by_independent_particles": 0.011, "Abbe_number": 80.4}, "notes_on_the_results": {"notes": ["Optical spectrum by independent particles, in the DFT code with r²SCAN, without excitons, local fields, phonons or spin–orbit coupling. The least direct gap is the same as in r²SCAN, 7.14 eV. That is also its band gap.", "The transition across r²SCAN's least direct gap, at Γ, is allowed: its Kane energy 2|p|²/m is 4.58 eV, as a mean over polarisations (0.00 across c and 14 along c). Another strong one lies only 0.05 eV higher, and isn't counted.", "Averaged over polarisations, absorption reaches 1 per μm (10⁴ cm⁻¹) at 7.17 eV, which is 0.04 eV above the band gap of 7.14 eV, and 10 per μm at 7.88 eV. At 589 nm (2.10 eV) there is none.", "The polarisations' onsets lie close together: their spread, from where one reaches 1 per μm to where all do, is 0.04 eV.", "Up to 14 eV, the mean ε₂ has a peak of 5.3 at 12.4 eV.", "With the ions held, the mean permittivity is 3.04 in the static limit, for a long-wave index of 1.74 and a birefringence of 0.011. At 589 nm the mean refractive index is 1.76 (1.76 across c and 1.75 along c), with a birefringence of 0.011. The mean index rises by 0.0094 from 656 to 486 nm, for an Abbe number of 80.4.", "So wide a gap takes little sunlight: a film 500 nm thick would have a limiting efficiency of 0.0%."]}, "run_times": {"this_calculation": ["r²SCAN single point with independent-particle optics, 2 runs (10 atoms, 6×6×6 k-mesh): 4 s (1 k-point for the optics, 19 empty bands) and 9.1 min (26 empty bands) on 4 vCPUs (Intel Xeon)."]}}